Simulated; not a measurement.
{"formula": "In3GaF6", "space_group": "Fmmm", "property": "refractive index and optical absorption", "method": {"name": "r²SCAN by independent particles, moved to HSE06's gap, without excitons, local fields, phonons or spin–orbit coupling", "program": "dft", "known_error": "In our tests on 54 crystals with direct gaps over 1.2 eV, it missed the refractive index measured below the gap by 3% on average, while Abbe numbers were about a quarter too high, and absorption near the edge was often only half the measured."}, "notes": ["The onsets share the error of HSE06's gap. In our tests on 31 oxides and halides of Zn, Cd, Ga, In, Ge, Sn or Sb, HSE06's gap was nearly always narrower than the measured one, by 0.55 eV on average.", "Coordinates of k are in the reciprocal axes of the conventional cell.", "The remaining notes are on the crystal's structure and ground state.", "The gap of a halide in r²SCAN is typically 25 to 35% too narrow, by our tests."], "caution": "Some of these results are doubtful; see the notes after them.", "structure": {"cell": {"a": 7.45, "b": 8.954, "c": 10.651}, "sites": [["In", "4a", 0, 0, 0], ["In", "8f", 0.25, 0.25, 0.25], ["Ga", "4b", 0, 0, 0.5], ["F", "8h", 0, 0.2887, 0], ["F", "16n", 0.1813, 0, 0.3739]], "relaxed_in": "r²SCAN", "starting_structure": "a calculated one from the Alexandria database"}, "values": {"refractive_index_at_long_wavelengths": 2.16, "electronic_permittivity": 4.73, "refractive_index_at_589_nm": 2.59, "refractive_index_at_589_nm_by_polarisation": {"along a": 3.5, "along b": 2.09, "along c": 2.2}, "birefringence_at_long_wavelengths": 0.552, "birefringence_at_589_nm": 1.417, "abbe_number": null, "onset_of_direct_absorption_at_1_per_μm_eV": 1.85, "onset_above_band_gap_eV": 0.02, "onset_of_direct_absorption_at_10_per_μm_eV": 2.36, "direct_absorption_at_589_nm_per_μm": 6.6, "efficiency_of_an_ideal_solar_cell_0.5_μm_thick_by_direct_absorption_percent": 25.3}, "ground_state": {"method": "r²SCAN", "program": "dft", "energy_above_hull_meV_per_atom": 96, "magnetic_order": "none"}, "notes_on_the_results": {"notes": ["Every transition is moved up by 0.47 eV, which makes the least direct gap 1.85 eV, as in HSE06. That is also its band gap, to within 0.02 eV.", "The transition across r²SCAN's least direct gap, at the zone-boundary point k = (0, 0, 1), is allowed: its Kane energy 2|p|²/m is 2.45 eV, as a mean over polarisations (7.4 along a, 0.00 along b and 0.00 along c).", "Some polarisation reaches 1 per μm at 1.85 eV, and at 2.60 eV all of them do, a spread of 0.75 eV. By axis, it is first reached at 1.85 eV along a, 2.60 eV along b and 2.54 eV along c.", "Up to 9 eV, the mean ε₂, smoothed, has peaks of 5.9 at 2.7 eV, 4.3 at 4.2 eV, 3.8 at 5.3 eV and 2.6 at 8.3 eV.", "Light of 589 nm lies above the direct gap, so the index there is the real part of a complex one, which we haven't tested and which can change fast with the wavelength. The mean index rises by 0.1066 from 656 to 486 nm, for an Abbe number of 15.0, which doesn't count, since the crystal absorbs at or near those wavelengths.", "The mean indices, the absorption, its onsets and the efficiency are from n and k averaged over the three principal polarisations, whose permittivities are the eigenvalues of the complex tensor. The electronic permittivity is the mean of those eigenvalues in the static limit, and so needn't be the mean index squared. At 589 nm the three polarisations have indices of 2.09, 2.20 and 3.50, and coefficients 4πk/λ of 0.02, 0.03 and 20 per μm. Where the polarisations differ much, a real film or powder can be far from their mean, depending on its grains' size and orientation.", "Sunlight (AM1.5G) offers 18.7 mA/cm² above the band gap of 1.83 eV, of which a film 500 nm thick on a mirror, with no reflection at its front, absorbs 17.9. With only the radiative loss of a perfect absorber with that gap, a film's efficiency would be 25.3%."]}, "run_times": {"this_property": ["HSE06 single point with band energies (10 atoms, 105 k-points, bands at 7 k-points): 29 s on 16 vCPUs (AMD EPYC).", "r²SCAN single point with independent-particle optics, 2 runs (10 atoms, 96 k-points): 10 s (1 k-point for the optics, 15 empty bands) and 3.0 min (36 empty bands) on 4 vCPUs (AMD EPYC).", "Together these used 20 vCPU-minutes."]}}